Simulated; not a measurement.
{"formula": "NbAgAu4", "space_group": "P4/mmm", "property": "relaxed structure and formation energy", "method": {"name": "r²SCAN", "program": "dft", "known_error": "On alloys and other crystals with few anions or none in our tests, it missed measured formation enthalpies by 0.05 eV per atom and volumes by 1.5% on average. Its competing phases and elements may have used any of our builds. Put on one zero, their energies agreed within 0.13 meV per atom in nine of ten, but about one magnetic run in fifty ended in another state."}, "notes": ["A learned potential took the relaxation's first steps, and DFT finished it. No distortion of lower symmetry was looked for, except any that an order of spins or orbitals brings, so the crystal may be unstable against one.", "The values with spin–orbit coupling rest on a further run, with no atom moved. All the others leave it out.", "The hull is built from a list of measured and predicted phases of these elements, in the same method. Most of those were relaxed by a learned potential and then loosely by DFT, which in a few left the potential's cell as it was.", "In our tests the cohesive energies of 22 transition metals missed by 0.4 eV per atom on average, and a compound carries its elements' errors in proportion.", "The states at the Fermi level are averaged over about 0.1 eV.", "A label such as Au1 counts that element's sites, in the structure's order.", "The formation energy is relative to bcc Nb, fcc Ag and fcc Au.", "Our list of phases has no other structure of this formula, so none was compared."], "values": {"formation_energy_eV_per_atom": -0.106, "energy_above_hull_meV_per_atom": 11, "cohesive_energy_eV_per_atom": 3.94, "band_gap_eV": 0.0, "states_at_fermi_level_per_eV_per_atom": 0.46, "unenhanced_sommerfeld_coefficient_mJ_per_K2_per_mol_of_atoms": 1.08, "density_g_per_cm3": 15.67, "volume_Å3_per_atom": 17.46, "magnetic_order": "none", "formation_energy_with_spin_orbit_eV_per_atom": -0.115, "band_gap_with_spin_orbit_eV": 0.0, "states_at_fermi_level_with_spin_orbit_per_eV_per_atom": 0.46, "dimensions_of_bonding": 3, "is_polar": false, "nearest_neighbours_Å": {"Nb–Au": 2.87, "Ag–Au": 2.9}, "neighbours": {"Nb": "8 Au at 2.87 Å and 4 Nb at 2.92 Å [cuboctahedron]", "Ag": "8 Au at 2.90 Å and 4 Ag at 2.92 Å [cuboctahedron]", "Au1": "4 Ag at 2.90 Å and 8 Au (4 at 2.92 and 4 at 2.96 Å) [cuboctahedron]", "Au2": "4 Nb at 2.87 Å and 8 Au (4 at 2.92 and 4 at 2.96 Å) [cuboctahedron]"}, "lowest_mixture_of_other_formulas": [{"formula": "NbAu2", "space_group": "P6/mmm", "share_of_atoms": 0.5, "formation_energy_eV_per_atom": -0.168, "structure_is_from": "the Materials Project"}, {"formula": "Ag2Au3", "space_group": "P4/m", "share_of_atoms": 0.278, "formation_energy_eV_per_atom": -0.071, "structure_is_from": "OQMD"}, {"formula": "AgAu3", "space_group": "Pm-3m", "share_of_atoms": 0.222, "formation_energy_eV_per_atom": -0.06, "structure_is_from": "the Materials Project"}], "energy_above_that_mixture_meV_per_atom": 11}, "structure": {"cell": {"a": 2.918, "c": 12.303}, "sites": [["Nb", "1a", 0, 0, 0], ["Ag", "1d", 0.5, 0.5, 0.5], ["Au", "2g", 0, 0, 0.3344], ["Au", "2h", 0.5, 0.5, 0.1623]], "relaxed_in": "r²SCAN", "before_relaxation": {"source": "a calculated one from the Alexandria database", "space_group": "P4/mmm", "cell": {"a": 2.922, "c": 12.597}, "sites": [["Nb", "1a", 0, 0, 0], ["Ag", "1d", 0.5, 0.5, 0.5], ["Au", "2g", 0, 0, 0.3338], ["Au", "2h", 0.5, 0.5, 0.1616]]}}, "notes_on_the_results": {"notes": ["No lower state came from starting with parallel or opposed spins. The first, coarse run had moments, which died in the relaxation."]}, "run_times": {"relaxation_and_ground_state": ["The learned potential PET-MAD, first guess at the structure, which DFT may not use (6 atoms): 8 s on 4 vCPUs (AMD EPYC).", "r²SCAN single point, 10 runs: from 6 s (6 atoms, 288 k-points, light settings) to 26 s (12 atoms, 144 k-points, spin-polarised, light settings) on 4 vCPUs (AMD EPYC), summing to 2.4 min.", "r²SCAN relaxation, 2 runs (6 atoms, 324 k-points, spin-polarised, 5 steps): 21 s each on 4 vCPUs (AMD EPYC).", "r²SCAN relaxation (6 atoms, 864 k-points, 6 steps): 13 s on 16 vCPUs (AMD EPYC).", "r²SCAN single point with band energies (6 atoms, 400 k-points, bands at 207 k-points): 17 s on 4 vCPUs (AMD EPYC).", "r²SCAN single point with density of states (6 atoms, 200 k-points, 1,600-point k-mesh for the density of states): 14 s on 4 vCPUs (AMD EPYC).", "r²SCAN+SOC single point with density of states (6 atoms, 200 k-points, 1,600-point k-mesh for the density of states): 16 s on 16 vCPUs (AMD EPYC).", "Together these used 23 vCPU-minutes."]}}